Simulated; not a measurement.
{"formula": "PbTe", "space_group": "Pm-3m", "property": "phonon-limited electrical resistivity", "method": {"name": "An attempt at harmonic phonons and their coupling to the electrons by linear response in r²SCAN, without spin–orbit coupling", "program": "dft", "known_error": "In our tests, several metals that have been made had an imaginary phonon in PBEsol, and of the 48 that didn't, three had one in r²SCAN."}, "notes": ["The second relaxation and the linear response have no dispersion forces."], "caution": "The crystal's structure or ground state is in some doubt; see the notes after the results.", "structure": {"cell": {"a": 3.96}, "sites": [["Pb", "1a", 0, 0, 0], ["Te", "1b", 0.5, 0.5, 0.5]], "relaxed_in": "r²SCAN+rVV10", "starting_structure": "a calculated one from the Materials Project"}, "values": {"resistivity_300K_microohm_cm": null}, "ground_state": {"method": "r²SCAN+rVV10", "program": "dft", "energy_above_hull_meV_per_atom": 253, "magnetic_order": "none"}, "notes_on_the_results": {"notes": ["No value is given. In r²SCAN it has an imaginary harmonic phonon, of 7.5i meV at Γ. The crystal may distort, or be held by its atoms' own motion, or the functional may be wrong. Over the three modes of that frequency, Te has 73% of the atoms' mean square displacement and Pb 27%. Of the mean square motion between Te and its nearest neighbours (Pb), 33% is along the bonds and the rest across them. The run stops at the first phonon past about 2.5i meV, so any that it hadn't reached may be more strongly imaginary. For the linear response, the crystal was first relaxed again in r²SCAN, where its volume is 2.4% larger. Spin–orbit coupling is left out, which may matter with Pb.", "The remaining notes are on the crystal's structure and ground state.", "The crystal lies 253 meV per atom above another structure of this formula, a measured one (COD 9011358) in space group Fm-3m.", "Spin–orbit coupling takes the ground state's density of states at the Fermi level from 0.58 to 0.78 per eV per atom. So large a change may come from a sharp peak, and is then unreliable."]}, "run_times": {"this_property": ["r²SCAN single point (2 atoms, 128 k-points): 7 s on 4 vCPUs (Intel Xeon Platinum 8259CL).", "r²SCAN relaxation, 2 runs (2 atoms): 8 s (3,456 k-points, 3 steps) and 10 s (1,458 k-points, 4 steps) on 4 vCPUs (Intel Xeon).", "r²SCAN DFPT electron–phonon coupling with its ground state, Boltzmann resistivity and Eliashberg equations, stopped early after an imaginary phonon (2 atoms, 864 k-points, 32-point q-mesh): 36 s on 16 vCPUs (AMD EPYC).", "Together these used 11 vCPU-minutes."]}}